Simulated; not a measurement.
{"title": "On bare bixbyite Y₂O₃(111), one Y atom takes 2 hfac", "sort": "removal by an acid", "process": "A model of a step in thermal atomic layer etching. Materials and reagents are varied systematically, so this pair needn't be a known or workable etch.", "surface": "bare bixbyite Y₂O₃(111). The reacting atom is one of the top Y atoms, chosen for its low coordination. It starts with 5 O as neighbours.", "notation": "Each energy is that of its equation's right side less the left, so it's negative where energy is released. What isn't in square brackets is a gas. hfac is hexafluoroacetylacetonate.", "series": [{"series": "On oxides, a metal atom takes 2 hfac", "what_changes": "the surface", "here": "bare bixbyite Y₂O₃(111)"}, {"series": "On the (111) face of a bixbyite oxide, a metal atom takes 2 hfac", "what_changes": "the compound", "here": "Y₂O₃"}, {"series": "On bare bixbyite Y₂O₃(111), one Y atom takes 2 of an anionic ligand", "what_changes": "the ligand", "here": "hfac"}, {"series": "On bare bixbyite Y₂O₃(111), one Y atom takes one hfac after another", "what_changes": "their number", "here": 2}], "method": {"slab": "The slab was cut from the bulk crystal, with 3 trilayers, of which the lowest is held. Its back is bare and relaxed. For this record DFT relaxed all but the 40 held atoms of the slab's 120 (Y₄₈O₇₂), in a periodic cell of 14.97 by 14.97 Å at 120° (1.94 nm²) that is 27.5 Å high.", "dft": "Plane-wave PAW DFT in our DFT code, with a cutoff of 570 eV (around which the plane waves fade out), the Γ point alone, Gaussian smearing of 0.02 eV and a dipole correction. Each gas is one molecule in a box, at the same cutoff. Structures were converged on r²SCAN+rVV10's own forces, to 0.03 eV/Å unless a doubt says otherwise, by our optimiser, in which a learned potential only chooses the next point. Each energy is then a single point with a search for lower electronic states, magnetic ones included. The values in HSE06-D3(BJ), rev-vdW-DF2, RPBE and ωB97M-V are such single points on r²SCAN+rVV10's structures, and not those methods' own minima or saddles. RPBE has no dispersion term, so can put a state that dispersion binds, as it does a large adsorbed molecule, far too high.", "search": "Each changed surface was searched with the potential PET-MAD-S 1.6, learned from r²SCAN without spin, with D3(BJ) added, in 432 to 576 relaxations from random starts, short hot dynamics, ligands placed anew, hops of anions and hops of protons. Only forms in which every ligand is whole and bonded to the reacting atom, and no other metal atom has moved by over 1.6 Å, were counted. Those counts include a deeper search, from new starts and with more moves of anions, for the surface with 1 hfac on its Y atom and 1 H on its O atoms and the surface with 2 hfac on its Y atom and 2 H on its O atoms. Molecules' shapes and spins were searched with the learned potential OrbMol-v2. DFT relaxed the lowest one or few of each, and its own lowest is given. A lower form may exist."}, "known_errors": ["This sort missed our check against whether acetylacetone etches oxide powders continuously, a little or not at all, which tests only an order. Over 9 cases, the energy of an atom's whole removal from one flat face in r²SCAN+rVV10 put 7 of 20 like pairs (35%) in the measured order, where the mark was 75% and chance gives 50%. So these energies alone don't tell which oxides an acid etches. No other acid was tested. Split afterwards, 4 of 6 pairs of one valence were right, but only 3 of the other 14. The likely reason is that these energies lack the entropy of the gas that is used up, and so favour a metal that takes more ligands.", "A search with twice the effort and another seed led DFT to a form of one of the changed surfaces over 0.1 eV lower in 11 of 46 repeated cases (by up to 1.33 eV). Those repeats were made without any deeper search. On halides, slabs with 1.5 to 2.1 times the atoms changed 12 cases' energies by 0.076 eV on average (2.1% of their mean size), and by at most 0.22. VASP, on the same structures and where it found the same total moments, changed 26 cases' energies by 0.035 eV on average (1.3% of their mean size), and by at most 0.18. A finer k-mesh changed 24 cases' energies by 0.007 eV on average (0.2% of their mean size), and by at most 0.08.", "With two or more ligands on the atom, one search alone can miss a far lower form. ", "Molecules and crystals passed our check of the changes between like cases, against measured or tabulated enthalpies, which include the vibrations that these energies lack. r²SCAN+rVV10's mean errors, with their shares of the enthalpies' mean size, were 0.17 eV (5%) for 19 sublimations of halides, 0.10 eV (9%) for 13 gaseous dimers and adducts, 0.31 eV (33%) for 9 gas reactions that each exchange two to four F for Cl (half of it from InF₃ alone) and 0.33 eV (35%) for 4 reactions that form gaseous acetylacetonates. In the first two groups its values mostly lie above the enthalpies. On r²SCAN+rVV10's structures the four shares were 4, 8, 50 and 52% in HSE06-D3(BJ); 11, 10, 39 and 46% in rev-vdW-DF2; 43, 42, 41 and 53% in RPBE; 4, 5, 35 and 24% in ωB97M-V.", "Energies are electronic ones, extrapolated to no smearing, with no zero-point, thermal or entropy terms and no spin–orbit coupling. They hold for this slab and coverage, and the slab's size wasn't varied for this case.", "These are differences between minima. No barrier was calculated, nor any decomposition of the ligands, and each gas is the one written molecule, though some would condense or form larger ones."], "values": [{"quantity": "energy to take up the last ligand from its acid", "definition": "[the surface with 1 hfac on its Y atom and 1 H on its O atoms] + Hhfac → [the surface with 2 hfac on its Y atom and 2 H on its O atoms]", "eV": {"r²SCAN+rVV10": -2.31, "HSE06-D3(BJ)": -2.28, "rev-vdW-DF2": -1.96, "RPBE": -0.96, "ωB97M-V": -2.33}, "agreement": "The 4 methods with dispersion agree on the sign, and span 0.37 eV, or 16% of r²SCAN+rVV10's value. RPBE, without dispersion, has the same sign as r²SCAN+rVV10."}], "notes": ["In the search for the surface with 1 hfac on its Y atom and 1 H on its O atoms, the learned potential met a form 0.47 eV below its own lowest, in which a ligand was no longer bonded to the reacting atom, and which DFT didn't calculate. That form was passed over, so the state may be metastable.", "In the search for the surface with 2 hfac on its Y atom and 2 H on its O atoms, the learned potential met a form 0.96 eV below its own lowest, in which a ligand was no longer bonded to the reacting atom, and which DFT didn't calculate (DFT met a form 0.41 eV lower in which a ligand was no longer bonded to the reacting atom). That form was passed over, so the state may be metastable."], "states": {"about": "All of these are r²SCAN+rVV10's, unless a key names another method. An atom's number is its place in the cell, and a bonded neighbour is any atom within about 1.3 times the sum of the covalent radii. A slab's gap and edges are those of the whole thin slab at its k-points, surface states and underside included, so they aren't the material's own. The dipole is the whole cell's, and is positive where its positive end is on top. Numbers differ from state to state. Positions are those of the reacting atom, its ligands and their bonded neighbours, or of the atoms around a vacancy, with the vacuum along +z.", "each": [{"state": "the starting surface", "formula": "Y₄₈O₇₂", "bonded_neighbours_Å": {"Y106": "O115 2.18, O80 2.20, O111 2.24, O109 2.24, O88 2.40"}, "bonds_that_tie_it_to_the_surface_Å": {"Y106": [2.18, 2.2, 2.24, 2.24, 2.4]}, "bader_charges_e": {"Y106": 2.19}, "gap_eV": {"r²SCAN+rVV10": 3.51, "HSE06-D3(BJ)": 4.38}, "band_edges_from_the_vacuum_eV": {"r²SCAN+rVV10": {"highest_filled": -5.7, "lowest_empty": -2.19}, "HSE06-D3(BJ)": {"highest_filled": -6.37, "lowest_empty": -1.99}}, "dipole_e_Å": 0.0, "positions_Å": "O80 9.28 3.36 11.06; O88 9.46 0.75 12.39; Y106 9.36 3.00 13.22; O109 7.29 2.23 13.59; O111 9.39 5.20 13.59; O115 11.37 2.33 13.72"}, {"state": "the surface with 1 hfac on its Y atom and 1 H on its O atoms", "formula": "Y₄₈C₅H₂O₇₄F₆", "other_starts_relaxed_by_dft_lie_higher_by_eV": [0.0, 0.0, 0.11], "bonded_neighbours_Å": {"Y106": "O115 2.15, O80 2.23, O111 2.23, O109 2.25, O88 2.45, O133 2.84", "H135": "O118 0.96"}, "bonds_that_tie_it_to_the_surface_Å": {"Y106": [2.15, 2.23, 2.23, 2.25, 2.45]}, "ligands'_bonds_to_metal_atoms_Å": ["hfac: O121–Y97 2.48, F125–Y97 2.66, O133–Y103 2.59, O133–Y106 2.84"], "rise_from_its_starting_place_Å": 0.04, "bader_charges_e": {"Y106": 2.21, "O121": -1.24, "O133": -1.23, "sum over the ligands": -0.96}, "gap_eV": {"r²SCAN+rVV10": 2.06, "HSE06-D3(BJ)": 3.11}, "dipole_e_Å": 0.09}, {"state": "the surface with 2 hfac on its Y atom and 2 H on its O atoms", "formula": "Y₄₈C₁₀H₄O₇₆F₁₂", "other_starts_relaxed_by_dft_lie_higher_by_eV": [0.02, 0.09], "bonded_neighbours_Å": {"Y106": "O115 2.19, O111 2.20, O109 2.24, O80 2.30, O88 2.47, O136 2.53, O133 2.82", "H135": "O118 0.96", "H150": "O112 0.96"}, "bonds_that_tie_it_to_the_surface_Å": {"Y106": [2.19, 2.2, 2.24, 2.3, 2.47]}, "ligands'_bonds_to_metal_atoms_Å": ["hfac: O121–Y97 2.44, O121–Y103 2.75, F125–Y97 2.70, O133–Y103 2.66, O133–Y106 2.82", "hfac: O136–Y106 2.53, F147–Y108 2.56, O148–Y101 2.39"], "rise_from_its_starting_place_Å": 0.1, "bader_charges_e": {"Y106": 2.24, "O121": -1.26, "O133": -1.24, "O136": -1.2, "O148": -1.25, "sum over the ligands": -1.86}, "gap_eV": {"r²SCAN+rVV10": 2.18, "HSE06-D3(BJ)": 3.22}, "band_edges_from_the_vacuum_eV": {"r²SCAN+rVV10": {"highest_filled": -5.8, "lowest_empty": -3.62}, "HSE06-D3(BJ)": {"highest_filled": -6.47, "lowest_empty": -3.25}}, "dipole_e_Å": -0.11, "positions_Å": "O80 9.26 3.32 11.04; O88 9.48 0.75 12.34; Y97 9.70 -3.34 12.86; Y101 11.10 6.45 13.02; Y103 11.34 0.22 13.28; Y106 9.31 3.01 13.32; Y107 5.39 3.34 13.24; Y108 9.04 9.95 13.16; O109 7.23 2.18 13.44; O111 9.32 5.21 13.16; O112 12.97 5.17 13.86; O115 11.40 2.44 13.61; O118 13.17 -1.04 14.27; O121 9.87 -1.67 14.63; C122 9.70 -1.80 15.87; C123 9.53 -3.24 16.37; F124 10.70 -3.81 16.66; F125 8.95 -3.99 15.38; F126 8.74 -3.34 17.44; C127 9.69 -0.79 16.82; C128 9.71 0.56 16.41; C129 9.66 1.62 17.54; F130 10.08 1.12 18.71; F131 8.40 2.05 17.71; F132 10.43 2.66 17.25; O133 9.72 0.99 15.24; H134 9.60 -1.03 17.86; H135 13.31 -1.20 15.21; O136 8.67 4.02 15.55; C137 8.03 4.97 16.00; C138 6.63 4.64 16.59; F139 5.77 5.67 16.58; F140 6.05 3.62 15.91; F141 6.76 4.24 17.86; C142 8.40 6.34 16.13; C143 9.65 6.93 15.89; C144 9.80 8.40 16.35; F145 8.69 9.00 16.77; F146 10.73 8.51 17.28; F147 10.26 9.15 15.27; O148 10.70 6.49 15.37; H149 7.66 6.99 16.57; H150 12.68 5.04 14.77"}, {"state": "Hhfac", "formula": "C₅H₂O₂F₆", "bonded_neighbours_Å": {"H1": "O14 1.01"}, "bader_charges_e": {"H1": 0.65, "O14": -1.16}}]}, "run_times": ["r²SCAN+rVV10 relaxation in our DFT code, with the learned potential PET-MAD choosing the steps, 10 runs (120 to 150 atoms): 65 to 907 s each on 16 vCPUs (AMD EPYC, Intel Xeon).", "r²SCAN+rVV10 single point in our DFT code, with a search for lower electronic states, 10 runs (120 to 150 atoms): 198 to 1,080 s each on 16 vCPUs (AMD EPYC, Intel Xeon).", "search for low forms with the learned potential PET-MAD and D3(BJ), 6 runs (122 to 150 atoms): 1,434 to 6,603 s each on 16 vCPUs (AMD EPYC, Intel Xeon).", "search for low forms with the learned potential PET-MAD and D3(BJ) (120 atoms): 2,345 s on 32 vCPUs (AMD EPYC).", "rev-vdW-DF2 single point in our DFT code, with a search for lower electronic states, 3 runs (120 to 150 atoms): 73 to 103 s each on 16 vCPUs (AMD EPYC).", "RPBE single point in our DFT code, with a search for lower electronic states, 3 runs (120 to 150 atoms): 57 to 76 s each on 16 vCPUs (AMD EPYC).", "HSE06-D3(BJ) single point in our DFT code, with a search for lower electronic states, 2 runs (120 to 135 atoms): 18 to 22 s each on one H200.", "ωB97M-V single point in our DFT code, with a search for lower electronic states, 2 runs (120 to 135 atoms): 44 to 61 s each on one H200.", "HSE06-D3(BJ) single point in our DFT code, with a search for lower electronic states (150 atoms): 26 s on one H100.", "ωB97M-V single point in our DFT code, with a search for lower electronic states (150 atoms): 71 s on one H100.", "search for a molecule's low forms with the learned potential OrbMol-v2 (15 atoms): 82 s on 8 vCPUs (AMD EPYC).", "r²SCAN+rVV10 relaxation of a molecule in our DFT code, with the learned potential OrbMol-v2 choosing the steps (15 atoms): 27 s on 16 vCPUs (AMD EPYC).", "r²SCAN+rVV10 single point of a molecule in our DFT code, with a search for lower electronic states (15 atoms): 29 s on 16 vCPUs (AMD EPYC).", "rev-vdW-DF2 single point of a molecule in our DFT code, with a search for lower electronic states (15 atoms): 20 s on 16 vCPUs (AMD EPYC).", "RPBE single point of a molecule in our DFT code, with a search for lower electronic states (15 atoms): 13 s on 16 vCPUs (AMD EPYC).", "HSE06-D3(BJ) single point of a molecule in our DFT code, with a search for lower electronic states (15 atoms): 19 s on one H200.", "ωB97M-V single point of a molecule in our DFT code, with a search for lower electronic states (15 atoms): 22 s on one H200."]}